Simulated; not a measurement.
{"formula": "Pd5Pt2Zn4", "space_group": "C2/m", "property": "orbital make-up of the electronic states", "method": {"name": "r²SCAN, with Löwdin's projections of the states", "program": "our DFT code", "known_error": "In our tests on 61 crystals, our DFT code and VASP agreed within 0.05 eV on a centre and 1 point on a share nine times in ten, but another choice of orbitals often changes a share by 10 to 60% of itself, and typically moves a centre by 0.1 eV, or by 0.3 for an early metal's d and 0.7 for a metal's p."}, "notes": ["Our DFT code projects the states on free atoms' orbitals, made orthogonal by Löwdin's method, and our own script averages over energy, so counts and shares are approximate.", "A shell's centre is the mean energy of the middle 80% of its filled states, over all its element's atoms, and its marks are the means around their 10% and 90% points. Its count includes its share of the bonds, so a formally empty shell has one too.", "In our tests against measurement (in arXiv:1505.05245 and arXiv:2007.11150), r²SCAN put the d states of Zn and Cd 1.6 to 3.2 eV too high.", "Energies are from the Fermi level, and states are counted down to −12 eV, or −17 for Zn 3d. A shell may have gaps between its marks, so its centre is a mean and needn't be a level. Weight in a distant band can pull a mark far out, and the centre too.", "Densities of states are of both spins, and are converged to about 5%, except beside narrow peaks and in dips. Those at the Fermi level are averaged over about 0.1 eV, so beside a steep edge they take in its tail.", "These states are calculated without spin–orbit coupling, which would split Pt 5d."], "caution": "Some of these results are doubtful; see the notes after them.", "values": {"filled_shells": {"Pd 4d": {"electrons_per_atom": 9.5, "centre_eV": -2.77, "lower_mark_eV": -4.9, "upper_mark_eV": -1.0}, "Pt 5d": {"electrons_per_atom": 9.2, "centre_eV": -3.01, "lower_mark_eV": -5.4, "upper_mark_eV": -0.9}, "Zn 3d": {"electrons_per_atom": 10.0, "centre_eV": -7.27, "lower_mark_eV": -7.6, "upper_mark_eV": -6.4}}, "states_at_the_fermi_level_per_eV_per_atom": 0.35, "mean_states_per_eV_per_atom_in_ranges_from_the_fermi_level": {"−1.5 to 0 eV": 0.97, "−0.3 to 0 eV": 0.35, "0 to 0.3 eV": 0.34, "0 to 1.5 eV": 0.31}, "shares_at_the_fermi_level_percent": {"Pd 4d": 39, "Pt 5d": 19, "Zn 3d": 1, "the rest": 41}, "states_at_the_fermi_level_per_eV_per_atom_of_its_element": {"Pd 4d": 0.3, "Pt 5d": 0.36, "Zn 3d": 0.007}}, "structure": {"cell": {"a": 8.942, "b": 3.982, "c": 9.031, "beta": 100.1}, "sites": [["Pd", "2a", 0, 0, 0], ["Pd", "4i", 0.2835, 0, 0.9018], ["Pd", "4i", 0.361, 0, 0.554], ["Pt", "4i", 0.0765, 0, 0.6468], ["Zn", "4i", 0.1943, 0, 0.2803], ["Zn", "4i", 0.4484, 0, 0.1741]], "relaxed_in": "r²SCAN", "starting_structure": "a calculated one from the Alexandria database"}, "ground_state": {"method": "r²SCAN", "program": "our DFT code", "energy_above_hull_meV_per_atom": 62, "magnetic_order": "none"}, "notes_on_the_results": {"notes": ["Within 1.5 eV of the Fermi level the density of states, per eV and atom and averaged over about 0.1 eV, is highest (1.55) at −1.10 eV. Within 1.5 eV of the Fermi level it is lowest (0.27) at the upper end of that range.", "The rest of the states lies in shells that aren't named, such as most elements' outer s, or in no orbital, as between the atoms. At the Fermi level it is so large that the named shells are a poor description. Most metals' empty p shells aren't projected on, so their neighbours' counts and shares take in part of that weight."]}, "run_times": {"this_property": ["Our DFT code, r²SCAN single point with density of states (11 atoms, 400 k-points, 2,592-point k-mesh for the density of states): 39 s on 16 vCPUs (AMD EPYC)."]}}